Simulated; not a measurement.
{"formula": "VB", "space_group": "Cmcm", "property": "orbital make-up of the electronic states", "method": {"name": "r²SCAN, with Löwdin's projections of the states", "program": "our DFT code", "known_error": "In our tests on 61 crystals, our DFT code and VASP agreed within 0.05 eV on a centre and 1 point on a share nine times in ten, but another choice of orbitals often changes a share by 10 to 60% of itself, and typically moves a centre by 0.1 eV, or by 0.3 for an early metal's d and 0.7 for a metal's p."}, "notes": ["Our DFT code projects the states on free atoms' orbitals, made orthogonal by Löwdin's method, and our own script averages over energy, so counts and shares are approximate.", "A shell's centre is the mean energy of the middle 80% of its filled states, over all its element's atoms, and its marks are the means around their 10% and 90% points. Its count includes its share of the bonds, so a formally empty shell has one too.", "Energies are from the Fermi level, and states are counted down to −17 eV. A shell may have gaps between its marks, so its centre is a mean and needn't be a level. Weight in a distant band can pull a mark far out, and the centre too.", "Densities of states are of both spins, and are converged to about 5%, except beside narrow peaks and in dips. Those at the Fermi level are averaged over about 0.1 eV, so beside a steep edge they take in its tail.", "The rest of the states lies in shells that aren't named, such as most elements' outer s, or in no orbital, as between the atoms. Most metals' empty p shells aren't projected on, so their neighbours' counts and shares take in part of that weight."], "structure": {"cell": {"a": 3.031, "b": 8.004, "c": 2.957}, "sites": [["V", "4c", 0, 0.1476, 0.25], ["B", "4c", 0, 0.4373, 0.25]], "relaxed_in": "r²SCAN", "starting_structure": "a measured one from the Crystallography Open Database"}, "values": {"filled_shells": {"V 3d": {"electrons_per_atom": 3.9, "centre_eV": -2.55, "lower_mark_eV": -6.0, "upper_mark_eV": -0.8}, "B 2p": {"electrons_per_atom": 2.6, "centre_eV": -4.6, "lower_mark_eV": -9.0, "upper_mark_eV": -2.3}}, "states_at_the_fermi_level_per_eV_per_atom": 0.28, "mean_states_per_eV_per_atom_in_ranges_from_the_fermi_level": {"−1.5 to 0 eV": 0.36, "−0.3 to 0 eV": 0.21, "0 to 0.3 eV": 0.35, "0 to 1.5 eV": 0.5}, "shares_at_the_fermi_level_percent": {"V 3d": 92, "B 2p": 6, "the rest": 2}, "states_at_the_fermi_level_per_eV_per_atom_of_its_element": {"V 3d": 0.52, "B 2p": 0.034}}, "ground_state": {"method": "r²SCAN", "program": "our DFT code", "energy_above_hull_meV_per_atom": 0, "magnetic_order": "none"}, "notes_on_the_results": {"notes": ["Within 1.5 eV of the Fermi level the density of states, per eV and atom and averaged over about 0.1 eV, is highest (0.72) at the upper end of that range. Within 1.5 eV of the Fermi level it is lowest (0.20) at −0.20 eV."]}, "run_times": {"this_property": ["Our DFT code, r²SCAN single point with density of states (4 atoms, 12×12×12 k-mesh, 11,638-point k-mesh for the density of states): 10 s on 16 vCPUs (Intel Xeon)."]}}